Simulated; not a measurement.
{"material": "monolayer α-In₂Se₃ (octahedral In down) on Cr(110)", "family": "contacts to monolayer semiconductors", "design": {"channel": "octa-down-In2Se3", "contact": "Cr", "face": null}, "system": "monolayer α-In₂Se₃ (octahedral In down) on Cr(110)", "channel": "α-In₂Se₃ (octahedral In down)", "contact": "Cr", "contact_structure": "bcc", "contact_face": "(110)", "method": "One unstrained sheet on a slab of the contact, relaxed in r²SCAN+rVV10 by our DFT code, with 0.1 eV of Gaussian smearing, from a structure that the learned potential PET-MAD had chosen and relaxed. The free sheet's HSE06 band edges, with spin–orbit shifts from r²SCAN in VASP, are placed by the electrostatic potential at the sheet's innermost atoms. The values are the cells' weighted mean.", "check_against_measurements": {"summary": "Against published spectra of 18 monolayers on clean conductors (such as those of Bruix et al.), hole barriers were 0.20 eV off (root mean square, and 0.64 at worst), and the change from one channel to another 0.13 eV off, while three monolayer transistors' electron barriers (Xing et al. and Liu et al.) were 0.16 to 0.63 eV under the calculated ones. The change from one contact to another is much less sure: in those spectra it was 0.23 eV off, no better than predicting no change (0.20), and in devices, mostly of thicker flakes that were calculated as one sheet, it was 0.34 eV off against 0.42, a gain that rests on one laboratory's series, with only 5 of 14 large calculated changes measured at half their size or more. One more measured contact gave no result, as its relaxation didn't settle. A later comparison, with one spectrum each of MoSSe, WSSe, PtTe₂, phosphorene, arsenene and PbI₂ (such as that of Sakano et al.), was worse: their hole barriers were 0.38 eV off (0.73 for phosphorene), and a change of channel 0.41 eV, against 0.73 for predicting none. Beyond those, only the dichalcogenides of Mo and W, PtSe₂, InSe and GaSe were compared. The other properties, the metallic compounds and most of the other contacts weren't.", "properties": {"electron barrier": {"bar": "missed, with an error of 0.23 eV in a change of contact in spectra, against 0.20 for predicting no change, though it met the bar in devices and, over all the spectra, for a change of channel", "least_change_taken_as_resolved": "0.45 eV"}, "hole barrier": {"bar": "missed, with an error of 0.23 eV in a change of contact in spectra, against 0.20 for predicting no change, though it met the bar in devices and, over all the spectra, for a change of channel", "least_change_taken_as_resolved": "0.45 eV"}}, "failed": {"a barrier's change between two contacts, against spectra": "an error in a change of 0.23 eV, against a bar of 0.40 and 0.20 for predicting no change, though it beat that against devices"}}, "limits": "This is an ideal, clean and static contact to an undoped sheet, unlike a metal that is evaporated straight onto one. The free sheet's edges are moved rigidly, which leaves out the contact's screening of the gap and the mixing of their states. Barriers read from transistors can be far lower. Only pure Fe, Co and Ni have spin, and no charge density wave is looked for. The sheet can shift one thin slab's work function by up to about 0.3 eV.", "notes": ["its edges are moved with the potential at its middle, so once carriers enter a band that lies on one side, the barriers can be off by about 0.3 eV"], "caution": "Some of these results are doubtful; see the notes after them.", "definitions": "The electron barrier is the sheet's conduction edge less the Fermi level, and the hole barrier the Fermi level less its valence edge. The spacing is between the two facing planes of atoms. The work of separation parts the two without letting either relax.", "free_sheet": {"structure": "α", "lattice_A": [4.028, 4.028], "ionisation_energy_eV": 6.893, "electron_affinity_eV": 5.355}, "values": {"electron_barrier_eV": 0.455, "hole_barrier_eV": 1.083, "work_function_of_slab_underside_eV": 5.013, "vacuum_level_change_on_adding_sheet_eV": -0.367, "rigid_work_of_separation_J_per_m2": 5.863, "spacing_between_outer_planes_A": 1.848}, "cells": [{"contact_thickness": "5 planes", "contact_strains": [0.0089, -0.0114], "area_A2": 56.2, "weight": 0.5, "values": {"electron_barrier_eV": 0.447, "hole_barrier_eV": 1.09, "work_function_of_slab_underside_eV": 5.003, "vacuum_level_change_on_adding_sheet_eV": -0.363, "rigid_work_of_separation_J_per_m2": 5.847, "spacing_between_outer_planes_A": 1.849}, "largest_force_eV_per_A": 0.011, "structure_from_learned_potential": {"cell_A": [[4.028, 0.0, 0.0], [0.0, 13.953, 0.0], [0.0, 0.0, 31.979]], "symbols": ["Se", "In", "Se", "In", "Se", "Se", "In", "Se", "In", "Se", "Se", "In", "Se", "In", "Se", "Se", "In", "Se", "In", "Se", "Cr", "Cr", "Cr", "Cr", "Cr", "Cr", "Cr", "Cr", "Cr", "Cr", "Cr", "Cr", "Cr", "Cr", "Cr", "Cr", "Cr", "Cr", "Cr", "Cr", "Cr", "Cr", "Cr", "Cr", "Cr", "Cr", "Cr", "Cr", "Cr", "Cr", "Cr", "Cr", "Cr", "Cr", "Cr", "Cr", "Cr", "Cr", "Cr", "Cr", "Cr", "Cr", "Cr", "Cr", "Cr", "Cr", "Cr", "Cr", "Cr", "Cr"], "positions_A": [[1.061, 6.432, 24.932], [1.108, 8.739, 23.671], [1.12, 8.878, 21.141], [3.132, 7.664, 19.542], [2.034, 5.822, 16.747], [3.124, 9.914, 24.898], [3.155, 12.234, 23.655], [3.257, 12.342, 21.125], [5.297, 11.185, 19.449], [3.999, 9.533, 16.744], [1.144, 13.377, 24.918], [1.103, 15.727, 23.746], [1.08, 15.854, 21.217], [3.097, 14.712, 19.57], [-0.026, 12.797, 16.748], [3.116, 16.897, 24.979], [3.078, 19.204, 23.708], [2.922, 19.312, 21.183], [4.903, 18.149, 19.509], [2.042, 16.508, 16.744], [0.003, 0.054, 14.776], [2.012, 1.348, 14.776], [0.008, 2.767, 15.044], [2.013, 4.19, 14.972], [0.007, 5.618, 15.045], [2.015, 7.031, 14.775], [0.002, 8.326, 14.775], [2.003, 9.742, 15.044], [0.006, 11.167, 14.971], [2.002, 12.592, 15.044], [0.0, 12.558, 12.912], [2.014, 0.0, 12.912], [0.0, 1.395, 12.912], [2.014, 2.791, 12.912], [0.0, 4.186, 12.912], [2.014, 5.581, 12.912], [0.0, 6.976, 12.912], [2.014, 8.372, 12.912], [0.0, 9.767, 12.912], [2.014, 11.162, 12.912], [0.0, 11.162, 10.905], [2.014, 12.558, 10.905], [0.0, 13.953, 10.905], [2.014, 1.395, 10.905], [0.0, 2.791, 10.905], [2.014, 4.186, 10.905], [0.0, 5.581, 10.905], [2.014, 6.976, 10.905], [0.0, 8.372, 10.905], [2.014, 9.767, 10.905], [0.0, 9.767, 8.903], [2.014, 11.162, 8.903], [0.0, 12.558, 8.903], [2.014, 13.953, 8.903], [0.0, 1.395, 8.903], [2.014, 2.791, 8.903], [0.0, 4.186, 8.903], [2.014, 5.581, 8.903], [0.0, 6.976, 8.903], [2.014, 8.372, 8.903], [0.0, 8.372, 7.0], [2.014, 9.767, 7.0], [0.0, 11.162, 7.0], [2.014, 12.558, 7.0], [0.0, 0.0, 7.0], [2.014, 1.395, 7.0], [0.0, 2.791, 7.0], [2.014, 4.186, 7.0], [0.0, 5.581, 7.0], [2.014, 6.976, 7.0]]}, "structure_after_dft": {"cell_A": [[4.028, 0.0, 0.0], [0.0, 13.953, 0.0], [0.0, 0.0, 31.979]], "symbols": ["Se", "In", "Se", "In", "Se", "Se", "In", "Se", "In", "Se", "Se", "In", "Se", "In", "Se", "Se", "In", "Se", "In", "Se", "Cr", "Cr", "Cr", "Cr", "Cr", "Cr", "Cr", "Cr", "Cr", "Cr", "Cr", "Cr", "Cr", "Cr", "Cr", "Cr", "Cr", "Cr", "Cr", "Cr", "Cr", "Cr", "Cr", "Cr", "Cr", "Cr", "Cr", "Cr", "Cr", "Cr", "Cr", "Cr", "Cr", "Cr", "Cr", "Cr", "Cr", "Cr", "Cr", "Cr", "Cr", "Cr", "Cr", "Cr", "Cr", "Cr", "Cr", "Cr", "Cr", "Cr"], "positions_A": [[1.048, 6.507, 24.921], [1.096, 8.802, 23.624], [1.132, 8.817, 21.097], [3.151, 7.597, 19.502], [2.038, 5.792, 16.748], [3.114, 9.973, 24.852], [3.174, 12.305, 23.629], [3.368, 12.311, 21.114], [5.431, 11.137, 19.465], [3.977, 9.556, 16.75], [1.166, 13.441, 24.896], [1.121, 15.79, 23.712], [1.13, 15.796, 21.188], [3.146, 14.666, 19.532], [-0.03, 12.767, 16.75], [3.133, 16.951, 24.953], [3.068, 19.272, 23.71], [2.884, 19.277, 21.193], [4.848, 18.103, 19.555], [2.058, 16.529, 16.746], [0.003, 0.034, 14.786], [2.011, 1.355, 14.785], [0.006, 2.775, 14.996], [2.006, 4.184, 14.932], [0.005, 5.595, 14.996], [2.01, 7.014, 14.786], [0.003, 8.336, 14.786], [2.006, 9.752, 14.999], [0.005, 11.161, 14.932], [2.008, 12.57, 14.999], [0.0, 12.558, 12.929], [2.014, 0.0, 12.929], [0.0, 1.395, 12.929], [2.014, 2.791, 12.929], [0.0, 4.186, 12.929], [2.014, 5.581, 12.929], [0.0, 6.976, 12.929], [2.014, 8.372, 12.929], [0.0, 9.767, 12.929], [2.014, 11.162, 12.929], [0.0, 11.162, 10.934], [2.014, 12.558, 10.934], [0.0, 13.953, 10.934], [2.014, 1.395, 10.934], [0.0, 2.791, 10.934], [2.014, 4.186, 10.934], [0.0, 5.581, 10.934], [2.014, 6.976, 10.934], [0.0, 8.372, 10.934], [2.014, 9.767, 10.934], [0.0, 9.767, 8.92], [2.014, 11.162, 8.92], [0.0, 12.558, 8.92], [2.014, 13.953, 8.92], [0.0, 1.395, 8.92], [2.014, 2.791, 8.92], [0.0, 4.186, 8.92], [2.014, 5.581, 8.92], [0.0, 6.976, 8.92], [2.014, 8.372, 8.92], [0.0, 8.372, 7.009], [2.014, 9.767, 7.009], [0.0, 11.162, 7.009], [2.014, 12.558, 7.009], [0.0, 0.0, 7.009], [2.014, 1.395, 7.009], [0.0, 2.791, 7.009], [2.014, 4.186, 7.009], [0.0, 5.581, 7.009], [2.014, 6.976, 7.009]]}}, {"contact_thickness": "6 planes", "contact_strains": [0.0089, -0.0114], "area_A2": 56.2, "weight": 0.5, "values": {"electron_barrier_eV": 0.463, "hole_barrier_eV": 1.075, "work_function_of_slab_underside_eV": 5.023, "vacuum_level_change_on_adding_sheet_eV": -0.371, "rigid_work_of_separation_J_per_m2": 5.88, "spacing_between_outer_planes_A": 1.848}, "largest_force_eV_per_A": 0.015, "structure_from_learned_potential": {"cell_A": [[4.028, 0.0, 0.0], [0.0, 13.953, 0.0], [0.0, 0.0, 33.985]], "symbols": ["Se", "In", "Se", "In", "Se", "Se", "In", "Se", "In", "Se", "Se", "In", "Se", "In", "Se", "Se", "In", "Se", "In", "Se", "Cr", "Cr", "Cr", "Cr", "Cr", "Cr", "Cr", "Cr", "Cr", "Cr", "Cr", "Cr", "Cr", "Cr", "Cr", "Cr", "Cr", "Cr", "Cr", "Cr", "Cr", "Cr", "Cr", "Cr", "Cr", "Cr", "Cr", "Cr", "Cr", "Cr", "Cr", "Cr", "Cr", "Cr", "Cr", "Cr", "Cr", "Cr", "Cr", "Cr", "Cr", "Cr", "Cr", "Cr", "Cr", "Cr", "Cr", "Cr", "Cr", "Cr", "Cr", "Cr", "Cr", "Cr", "Cr", "Cr", "Cr", "Cr", "Cr", "Cr"], "positions_A": [[1.048, 6.426, 26.942], [1.093, 8.739, 25.691], [1.097, 8.877, 23.161], [3.108, 7.668, 21.558], [2.033, 5.823, 18.757], [3.109, 9.913, 26.92], [3.144, 12.229, 25.67], [3.248, 12.338, 23.142], [5.287, 11.18, 21.467], [3.997, 9.531, 18.753], [1.132, 13.377, 26.926], [1.093, 15.725, 25.75], [1.074, 15.851, 23.221], [3.092, 14.701, 21.58], [-0.022, 12.795, 18.756], [3.106, 16.893, 26.985], [3.065, 19.2, 25.716], [2.911, 19.309, 23.19], [4.894, 18.148, 21.515], [2.045, 16.511, 18.752], [0.003, 0.053, 16.784], [2.011, 1.348, 16.784], [0.008, 2.768, 17.052], [2.01, 4.191, 16.98], [0.007, 5.619, 17.054], [2.013, 7.03, 16.783], [0.003, 8.325, 16.783], [2.004, 9.741, 17.052], [0.008, 11.166, 16.98], [2.002, 12.592, 17.054], [0.0, 12.558, 14.922], [2.014, 0.0, 14.922], [0.0, 1.395, 14.922], [2.014, 2.791, 14.922], [0.0, 4.186, 14.922], [2.014, 5.581, 14.922], [0.0, 6.976, 14.922], [2.014, 8.372, 14.922], [0.0, 9.767, 14.922], [2.014, 11.162, 14.922], [0.0, 11.162, 12.916], [2.014, 12.558, 12.916], [0.0, 13.953, 12.916], [2.014, 1.395, 12.916], [0.0, 2.791, 12.916], [2.014, 4.186, 12.916], [0.0, 5.581, 12.916], [2.014, 6.976, 12.916], [0.0, 8.372, 12.916], [2.014, 9.767, 12.916], [0.0, 9.767, 10.904], [2.014, 11.162, 10.904], [0.0, 12.558, 10.904], [2.014, 13.953, 10.904], [0.0, 1.395, 10.904], [2.014, 2.791, 10.904], [0.0, 4.186, 10.904], [2.014, 5.581, 10.904], [0.0, 6.976, 10.904], [2.014, 8.372, 10.904], [0.0, 8.372, 8.903], [2.014, 9.767, 8.903], [0.0, 11.162, 8.903], [2.014, 12.558, 8.903], [0.0, 0.0, 8.903], [2.014, 1.395, 8.903], [0.0, 2.791, 8.903], [2.014, 4.186, 8.903], [0.0, 5.581, 8.903], [2.014, 6.976, 8.903], [0.0, 6.976, 7.0], [2.014, 8.372, 7.0], [0.0, 9.767, 7.0], [2.014, 11.162, 7.0], [0.0, 12.558, 7.0], [2.014, 13.953, 7.0], [0.0, 1.395, 7.0], [2.014, 2.791, 7.0], [0.0, 4.186, 7.0], [2.014, 5.581, 7.0]]}, "structure_after_dft": {"cell_A": [[4.028, 0.0, 0.0], [0.0, 13.953, 0.0], [0.0, 0.0, 33.985]], "symbols": ["Se", "In", "Se", "In", "Se", "Se", "In", "Se", "In", "Se", "Se", "In", "Se", "In", "Se", "Se", "In", "Se", "In", "Se", "Cr", "Cr", "Cr", "Cr", "Cr", "Cr", "Cr", "Cr", "Cr", "Cr", "Cr", "Cr", "Cr", "Cr", "Cr", "Cr", "Cr", "Cr", "Cr", "Cr", "Cr", "Cr", "Cr", "Cr", "Cr", "Cr", "Cr", "Cr", "Cr", "Cr", "Cr", "Cr", "Cr", "Cr", "Cr", "Cr", "Cr", "Cr", "Cr", "Cr", "Cr", "Cr", "Cr", "Cr", "Cr", "Cr", "Cr", "Cr", "Cr", "Cr", "Cr", "Cr", "Cr", "Cr", "Cr", "Cr", "Cr", "Cr", "Cr", "Cr"], "positions_A": [[1.031, 6.5, 26.944], [1.08, 8.799, 25.655], [1.106, 8.819, 23.129], [3.125, 7.605, 21.531], [2.043, 5.79, 18.75], [3.098, 9.969, 26.885], [3.158, 12.3, 25.662], [3.358, 12.31, 23.147], [5.423, 11.137, 21.498], [3.975, 9.557, 18.752], [1.15, 13.442, 26.922], [1.104, 15.784, 25.724], [1.106, 15.797, 23.199], [3.121, 14.655, 21.553], [-0.032, 12.765, 18.752], [3.115, 16.946, 26.964], [3.052, 19.27, 25.726], [2.85, 19.28, 23.212], [4.812, 18.107, 21.568], [2.063, 16.531, 18.749], [0.003, 0.038, 16.789], [2.011, 1.354, 16.788], [0.006, 2.773, 17.002], [2.009, 4.184, 16.931], [0.005, 5.596, 17.003], [2.01, 7.015, 16.788], [0.003, 8.332, 16.788], [2.007, 9.75, 17.004], [0.003, 11.161, 16.931], [2.009, 12.572, 17.004], [0.0, 12.558, 14.926], [2.014, 0.0, 14.926], [0.0, 1.395, 14.926], [2.014, 2.791, 14.926], [0.0, 4.186, 14.926], [2.014, 5.581, 14.926], [0.0, 6.976, 14.926], [2.014, 8.372, 14.926], [0.0, 9.767, 14.926], [2.014, 11.162, 14.926], [0.0, 11.162, 12.93], [2.014, 12.558, 12.93], [0.0, 13.953, 12.93], [2.014, 1.395, 12.93], [0.0, 2.791, 12.93], [2.014, 4.186, 12.93], [0.0, 5.581, 12.93], [2.014, 6.976, 12.93], [0.0, 8.372, 12.93], [2.014, 9.767, 12.93], [0.0, 9.767, 10.931], [2.014, 11.162, 10.931], [0.0, 12.558, 10.931], [2.014, 13.953, 10.931], [0.0, 1.395, 10.931], [2.014, 2.791, 10.931], [0.0, 4.186, 10.931], [2.014, 5.581, 10.931], [0.0, 6.976, 10.931], [2.014, 8.372, 10.931], [0.0, 8.372, 8.918], [2.014, 9.767, 8.918], [0.0, 11.162, 8.918], [2.014, 12.558, 8.918], [0.0, 0.0, 8.918], [2.014, 1.395, 8.918], [0.0, 2.791, 8.918], [2.014, 4.186, 8.918], [0.0, 5.581, 8.918], [2.014, 6.976, 8.918], [0.0, 6.976, 7.003], [2.014, 8.372, 7.003], [0.0, 9.767, 7.003], [2.014, 11.162, 7.003], [0.0, 12.558, 7.003], [2.014, 13.953, 7.003], [0.0, 1.395, 7.003], [2.014, 2.791, 7.003], [0.0, 4.186, 7.003], [2.014, 5.581, 7.003]]}}], "notes_on_the_results": {"notes": ["the sheet is polar, so its ionisation energy and affinity are those of the side that faces the contact; on the free sheet's far side the vacuum level differs from that side's by −1.36 eV, in r²SCAN", "a bond in the sheet has changed by over 10%, so the barriers only say where the free sheet's edges would lie"]}, "run_times": ["starting structure from the learned potential PET-MAD, 2 runs (70 to 80 atoms): 95 to 100 s each on 16 vCPUs (AMD EPYC).", "r²SCAN+rVV10 relaxation in our DFT code, 2 runs (70 to 80 atoms): 1,028 to 1,086 s each on 16 vCPUs (AMD EPYC, Intel Xeon).", "r²SCAN+rVV10 single point in our DFT code, 2 runs (70 to 80 atoms): 134 to 136 s each on 60 vCPUs (AMD EPYC).", "r²SCAN+rVV10 single points on the whole and its two parts in our DFT code, 2 runs (70 to 80 atoms): 341 to 594 s each on 16 vCPUs (AMD EPYC, Intel Xeon)."]}